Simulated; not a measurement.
{"formula": "Ba5Rh3", "space_group": "P6_3/mcm", "property": "plasma frequency and Fermi velocity", "method": {"name": "r²SCAN", "program": "The DFT code and BoltzTraP2 26.3.1", "known_error": "In our tests on 28 metals, its plasma frequencies missed the measured ones by 13% in the median and were mostly too high, most of all in the magnets Fe and FeSn, at 1.7 and 2.6 times the measured."}, "notes": ["BoltzTraP2 interpolated the bands from 1710 irreducible k-points. The sums over the Fermi surface are at 300 K, without spin–orbit coupling. The plasma frequency is Drude's, unscreened. All electrons are taken to have one mean free path λ, which isn't calculated. Correlations that make electrons heavier are left out."], "values": {"plasma_frequency_eV": 2.05, "rms_fermi_velocity_1e5_m_per_s": 3.02, "resistivity_times_mean_free_path_1e-16_ohm_m2": 37.0, "lowest_plasma_frequency_eV": 1.84, "highest_plasma_frequency_eV": 2.43, "resistivity_times_mean_free_path_along_best_axis_1e-16_ohm_m2": 27.1, "resistivity_times_mean_free_path_along_worst_axis_1e-16_ohm_m2": 45.3}, "structure": {"cell": {"a": 8.957, "c": 7.394}, "sites": [["Ba", "4d", "1/3", "2/3", 0], ["Ba", "6g", 0.2668, 0, 0.25], ["Rh", "6g", 0.6234, 0, 0.25]], "relaxed_in": "r²SCAN", "starting_structure": "a calculated one from the Alexandria database"}, "ground_state": {"method": "r²SCAN", "program": "dft", "energy_above_hull_meV_per_atom": 61, "magnetic_order": "none"}, "notes_on_the_results": {"notes": ["The plasma frequency is 1.84 eV in the ab plane and 2.43 along c, with a root mean square of 2.05. On their own k-mesh, these sums have 0.57 states per eV and atom at the Fermi level.", "The resistivity times λ is 45.3 × 10⁻¹⁶ Ω m² in the ab plane and 27.1 along c, with a harmonic mean of 37.0."]}, "run_times": {"this_property": ["r²SCAN single point with band energies, 12 runs (16 atoms, 150 k-points): from 13 s (bands at 50 k-points) to 1.8 min (bands at 624 k-points) on 16 vCPUs (Intel Xeon), summing to 10 min.", "BoltzTraP2, band interpolation and Boltzmann transport, 6 runs (16 atoms, 6 bands): from 2 s (50 irreducible k-points) to 32 s (1,710 irreducible k-points) on 4 vCPUs (Intel Xeon), summing to 50 s.", "Together these used 2.7 vCPU-hours."]}}